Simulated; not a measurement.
{"formula": "BaCaAg2P2", "space_group": "P-3m1", "property": "lattice thermal conductivity", "of": {"temperature_K": 600}, "method": {"name": "the phonons' Boltzmann equation with three-phonon, four-phonon and isotope scattering, and wave-like tunnelling between branches, on forces from r²SCAN", "program": "The DFT code, phono3py 4.13 and FourPhonon 1.3, with our own scripts for the force constants", "known_error": "In our tests near 300 K, some in PBEsol, crystals that were too anharmonic for this method or had imaginary modes came out at 0.3 to 4 times the measured value."}, "notes": ["Ba and Ca are ordered here on sites with like surroundings, over which a real sample may mix them at random. The conductivity is the ordered model's. Scattering by disorder is left out, so the disordered alloy's may be several times lower, above all where it mixes unlike masses.", "Wavevectors q are in the reciprocal axes of the conventional cell."], "caution": "Some of these results are doubtful; see the notes after them.", "structure": {"cell": {"a": 4.416, "c": 8.282}, "sites": [["Ba", "1a", 0, 0, 0], ["Ca", "1b", 0, 0, 0.5], ["Ag", "2d", "1/3", "2/3", 0.2839], ["P", "2d", "1/3", "2/3", 0.7288]], "relaxed_in": "r²SCAN", "starting_structure": "a calculated one from the Alexandria database"}, "values": {"conductivity_W_per_m_K": null}, "ground_state": {"method": "r²SCAN", "program": "dft", "energy_above_hull_meV_per_atom": 11, "magnetic_order": "none"}, "notes_on_the_results": {"notes": ["The conductivity isn't settled, since in displacements as large as thermal motion's at 600 K the cubic forces are 30.7% of the harmonic ones, and we trust force constants of the lattice at rest only up to 30%. Its phonons' widths are on average 4.7% of their frequencies. The fitted force constants give no imaginary phonon.", "The solution itself came to 1.27 W/(m K), as a mean over directions. That and the figures below may be far off, and count as no values. In our tests, crystals that were too anharmonic mostly came out at 0.4 to 0.9 times their measured conductivities, but CuI at 4 times. The force constants were fitted to the forces in 124 randomly displaced supercells, with Born charges found by perturbation theory with r²SCAN.", "By direction, the solution came to 1.44 W/(m K) in the plane of a and b, and 0.94 along c.", "The heat capacity is 1.75 MJ/(m³ K). In displacements as large as classical thermal motion's, the cubic forces are 31% of the harmonic ones. The strongest bonds set that figure, which says little of a loosely held atom. Over all the modes, most of which carry little heat, the phonons' widths are on average 4.7% of their frequencies. Four-phonon collisions make 19% of the scattering of those that carry the heat.", "Half of the heat is carried by phonons below 55 cm⁻¹, and nine tenths below 118, in a spectrum that reaches 304. Half is carried by free paths of over 6.9 nm, in modes that hold 1.8% of the heat capacity. Half is carried by phonons that are faster than 2.0 km/s, and half by those that live longer than 3.3 ps. These medians follow whichever modes still carry the heat, so more scattering can raise them.", "By frequency, in steps of 20 cm⁻¹ from zero, the shares of the heat are 12, 23, 21, 19, 11, 4, 2, 2, 1 and 1%, with 5% above 200. By branch, counted from the lowest at each wavevector, the first 6 carry 16, 19, 27, 8, 8 and 4%, and the other 12 together 18%.", "These are the 8 modes with the largest shares of the heat on this mesh of 2,025 wavevectors, each with its number of equivalent wavevectors, its frequency, speed and lifetime, and their joint share: branch 3 at q = (1/15, 0, 0), ×6, 29 cm⁻¹, 4.8 km/s, 14 ps, 5.1%; branch 2 at q = (1/15, 0, 0), ×6, 16 cm⁻¹, 2.7 km/s, 25 ps, 2.8%; branch 3 at q = (0, 0, 1/9), ×2, 17 cm⁻¹, 3.7 km/s, 43 ps, 2.3%; branch 3 at q = (0, 1/15, 1/9), ×6, 31 cm⁻¹, 4.2 km/s, 9.1 ps, 2.0%; branch 3 at q = (1/15, 0, 1/9), ×6, 34 cm⁻¹, 4.6 km/s, 7.0 ps, 1.8%; branch 3 at q = (1/15, 1/15, 1/9), ×12, 50 cm⁻¹, 4.1 km/s, 5.4 ps, 1.8%; branch 1 at q = (1/15, 0, 0), ×6, 14 cm⁻¹, 2.4 km/s, 18 ps, 1.6%; branch 3 at q = (1/15, 1/15, 0), ×6, 48 cm⁻¹, 4.3 km/s, 7.6 ps, 1.5%. The modes nearest Γ also stand for the longer waves that the mesh misses, so their shares, and those of the lowest frequencies, depend on the mesh. The four-phonon rates are sampled at random, so the lifetime and share of a mode that is scattered mostly that way can be far off.", "It would be 25% higher without four-phonon scattering, the same with one isotope of each element, and 1% lower by relaxation times, which treat every collision as resisting the flow. Tunnelling between modes gives 12% of it, or 0.15 W/(m K), which is left out of the shares of the heat above. Our own correction for the longest sound waves, which phono3py's mesh samples poorly, gives 8% of the conductivity. In grains of 100 nm, whose walls scatter every phonon, it is 1.10 W/(m K), or 87% as much. That includes 0.15 W/(m K) of tunnelling, which was calculated again with the walls' scattering added to the modes' widths. Of the heat in those grains, tunnelling aside, half is carried below 61 cm⁻¹ and nine tenths below 132, and the lowest three branches carry 57%. With tunnelling, the conductivity within such a grain is 1.26 W/(m K) along a, 1.26 along b and 0.79 along c. Tunnelling isn't calculated again for the mean values without four-phonon scattering and with one isotope of each element, but is held at 0.15 W/(m K).", "By the fitted force constants, the lowest optical mode at Γ is 77 cm⁻¹, moving the atoms mostly perpendicular to c, with 86% of its kinetic energy on Ag and 14% on P; and the lowest mode of the waves that double the cell, at A, is 44 cm⁻¹, moving the atoms mostly perpendicular to c, with 58% of its kinetic energy on Ba and 33% on Ag. A mode can be low because its atoms are heavy, so these shares needn't show which atom is held most loosely.", "At 600 K its phonons are strongly damped. Heat then also shifts their frequencies, which is left out, and can change the value by a third or more.", "A separate calculation of its harmonic spectrum, by frozen waves, found no imaginary mode at its own wavevectors.", "The remaining notes are on the crystal's structure and ground state.", "In r²SCAN, a gap as narrow as this crystal's is often half the real one, or less."]}, "run_times": {"this_property": ["Drawing of randomly displaced supercells: 1 s on 4 vCPUs (Intel Xeon).", "r²SCAN single point, 126 runs: from 8 s (18 atoms, 48 k-points) to 34 s (30 atoms, 60 k-points) on 16 vCPUs, summing to 38 min.", "r²SCAN single point, 2 runs (18 atoms, 36 k-points): 12 to 13 s each on 4 vCPUs (AMD EPYC).", "r²SCAN DFPT permittivity and Born charges with their ground state (6 atoms, 375 k-points, further k-points of its own for the field's response): 30 s on 16 vCPUs (AMD EPYC).", "phono3py and FourPhonon, phonon Boltzmann transport with three-phonon scattering and randomly sampled four-phonon processes, after a fit of force constants to given forces (6 atoms, 2,025 three-phonon q-points): 3.7 min on 16 vCPUs (AMD EPYC).", "Together these used 11 vCPU-hours."]}}